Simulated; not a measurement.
{"property": "hyperfine couplings of a paramagnetic defect, as ESR and ENDOR would see them", "host": "wurtzite ZnO", "formula": "ZnO", "defect": "Re on a site of Zn", "symbol": "Re_Zn", "charge": 2, "spin_S": "3/2", "method": "Every coupling is calculated by DFT, and not measured, in the plane-wave PAW program VASP 6.6.1 (a patched build), with the tensors as in Szász, Hornos, Marsman and Gali (Phys. Rev. B 88, 075202). Each is under its method's name: the screened hybrid HSE06; DD-PBE0, an unscreened hybrid with a share of 1/ε∞ = 0.229 of exact exchange (with ε∞ from r²SCAN in our DFT code); the meta-GGA r²SCAN; or the GGA PBEsol. With less exact exchange a trapped carrier tends to spread further. The cell has 140 sites, on r²SCAN's lattice from our DFT code, with one mean-value k-point, a cutoff of 400 eV and the PAW files O, Re_pv and Zn_GW. The starting structure and the spin came from an earlier search over sites, shapes and spins, in r²SCAN and HSE06 in our DFT code. HSE06 relaxed it at that spin, aiming at forces under 0.05 eV/Å. Each method was then made self-consistent at that one structure and spin, from HSE06's orbitals. To show the one k-point's error, which is probably smaller in the hybrids, PBEsol was also run on a 2×2×2 Monkhorst–Pack mesh. The contact term includes VASP's perturbative term for the core's polarisation at O and Re, which VASP finds with a GGA's potential in every method. It leaves out the frozen core's polarisation at Zn. No quadrupole coupling is given for Re, as the field gradient there depends too much on the PAW file or on spin–orbit coupling. No zero-field splitting is given, since this method can't give one for spins on heavier atoms or on separate anions. The calculation is scalar-relativistic, with no spin–orbit coupling, and so has no g shift and no orbital term. It has no vibrations either. Nuclear spins, moments and abundances are from EasySpin's table, after Stone (IAEA INDC(NDS)-0658 and 0650). For Zn the quadrupole moment is from Stone's later table (INDC(NDS)-0833).", "lab_check": "For transition-metal guests' own nuclei, the method missed its check against 28 measured couplings: HSE06's median error in a coupling's size was 39%, with 8 within 30%. DD-PBE0's was 39%, r²SCAN's 51% and PBEsol's 48%. Even the 16 d³ and d⁵ ions of V to Fe, which have little orbital moment, were all too small in size in HSE06, by 30 to 57%. The 5 d⁷ and d⁸ ions of Co, Ni and Cu, whose orbital term is left out, were all too large, by 15 to 216%. For nuclei other than transition-metal guests' own, the method passed its check against 73 measured couplings of 45 centres: HSE06's median error in a coupling's size was 7%, with 65 within 30%. DD-PBE0's was 7%, r²SCAN's 10% and PBEsol's 19%. HSE06's median error in 16 measured quadrupole couplings' sizes was 8%, and 58 of 71 centres had the point group of their source's model. Signs weren't checked, and many of the measured values were read from abstracts or from others' tables. Another 8 measured centres have no finished calculation.", "known_error": "In tests in HSE06 on a few centres, the largest coupling of the atom with the most spin changed by up to 7% in a cell twice as large (5 centres, in SiC, AlN, Si₃N₄ and HfO₂), by up to 3% with a higher cutoff and finer grids (9 centres), and by under 1% when relaxed further (10). In the first two of those tests, weaker couplings changed by up to 11% and 6%. All of those were at the Γ point. For five more centres in smaller cells of InGaZnO₄, In₂O₃ and ZnO, three of them at a mean-value point, the higher cutoff and finer grids changed none by over 4%. In narrower gaps the spin reaches further, and the errors are larger: for Se⁺ in Si, in PBEsol, 512 sites on a mesh changed the nearest Si's coupling by about 20%, and a weaker one by over a factor of two. Each PAW file was tested on a few small radicals or free ions, against all-electron X2C in PySCF in the same functional, with the coupling's operator by our own code. Each isotope below has VASP's error in a for the worst test with s-like spin, and for the worst with pure p or d spin, whose a comes from polarisation alone, where there was such a test. Those errors are percentages of the all-electron HSE06 value, and a positive one lies on the side away from zero. With p or d spin, much of r²SCAN's and PBEsol's difference from HSE06 in a is this error in the core's treatment, so b and the atoms' spins compare the functionals more fairly. The field gradients weren't tested in that way. Quadrupole couplings of B, Zn, Ga, Ge and In may be somewhat off. Searching 47 defects again, with three times the random moves, found a state that was over 0.1 eV lower at 5 of their 154 stable charges (3%), all in oxides.", "definitions": "Couplings are for H = S·A·I, with the state's whole spin S, and include the sign of the isotope's magnetic moment. The isotropic part a is the contact term. The axial part b is half of the dipolar principal value of largest size, so an axial tensor has a + 2b along its axis and a − b across it. At g = 2, 28.0 MHz splits a line by 1 mT. Vzz is the electric field gradient's principal value of largest size, and η is |Vxx − Vyy|/|Vzz|. In the methods other than HSE06, b and Vzz are from the principal values whose axes lie nearest to HSE06's. An atom's spin is the net spin, in electrons, of all the space that is nearer to it than to any other atom, so a vacancy's is shared among its neighbours. The parts by angular momentum are those within its PAW sphere, which misses much of a diffuse orbital and can take in some of a neighbour's. Places are in Å from the defect's middle. They and the axes are in the Cartesian frame of the primitive cell below. A small v is a vacancy.", "notes": ["In PBEsol and PBEsol on the mesh the spin on its main atom has another shape than in HSE06, so the electronic state there is probably another one.", "In PBEsol on the mesh a level is partly filled, or a filled one lies above an empty one, so there the state isn't a gapped ground state at this spin.", "Spin lies in the d shell of Re. Except in high-spin d⁵ and octahedral d³, the missing orbital term can change its couplings by up to a factor of three, or even their sign.", "No a is given for Re. ", "Re's b may be too large, through its PAW file."], "structure_in_HSE06": {"in_words": "One Re lies 0.38 Å from a 4-fold site of Zn, with 5 O at 1.92 to 2.09 Å. Of the host's other atoms, these have drawn apart: O–Zn from 1.98 to 3.23 Å.", "atoms_as_element_x_y_z_spin": ["Re 0.00 0.00 0.00 2.25", "O 1.65 -0.96 -0.21 0.12", "O -1.83 -0.72 -0.20 0.14", "O -0.30 1.95 -0.19 0.14", "O -0.08 0.05 2.04 0.13", "O -0.06 0.04 -2.09 0.06"]}, "spin_on_all_atoms_by_element": {"HSE06": {"O": 0.65, "Re": 2.25, "Zn": 0.1}, "DD-PBE0": {"O": 0.66, "Re": 2.23, "Zn": 0.11}, "r²SCAN": {"O": 0.72, "Re": 2.14, "Zn": 0.15}, "PBEsol": {"O": 0.83, "Re": 1.91, "Zn": 0.26}, "PBEsol on the mesh": {"O": 0.84, "Re": 1.89, "Zn": 0.27}}, "isotopes": {"¹⁸⁷Re": {"I": "5/2", "γ/2π_MHz/T": 9.817, "Q_barn": 2.07, "natural_abundance_percent": 62.6, "tests_on_radicals": {"with pure d spin": {"all_electron_a_in_HSE06_MHz": -1908, "VASP's_error_percent": {"HSE06": -3, "r²SCAN": 2, "PBEsol": 18}}}}, "¹⁷O": {"I": "5/2", "γ/2π_MHz/T": -5.774, "Q_barn": -0.0256, "natural_abundance_percent": 0.038, "tests_on_radicals": {"with s-like spin": {"all_electron_a_in_HSE06_MHz": -275, "VASP's_error_percent": {"HSE06": 3, "r²SCAN": 15, "PBEsol": 6}}, "with pure p spin": {"all_electron_a_in_HSE06_MHz": -58.8, "VASP's_error_percent": {"HSE06": 5, "r²SCAN": 69, "PBEsol": 19}}, "VASP's_error_in_b_in_HSE06_percent": 2}}, "⁶⁷Zn": {"I": "5/2", "γ/2π_MHz/T": 2.669, "Q_barn": 0.122, "natural_abundance_percent": 4.1, "tests_on_radicals": {"with s-like spin": {"all_electron_a_in_HSE06_MHz": 577, "VASP's_error_percent": {"HSE06": -2, "r²SCAN": -1, "PBEsol": 0}}, "VASP's_error_in_b_in_HSE06_percent": 3}}}, "about_the_shells": "No symmetry was imposed on the runs. The approximate point group has those of the crystal's operations that keep the nearby atoms within 0.07 Å (0.2 Å in a flexible network, if its bonds match), and the main spins and their couplings within 15%, in HSE06 or on a mesh if one was run. Spins and tensors are averaged over it, since the supercell and its k-point often have less symmetry than the defect. Where they split like nuclei by more than that, the group found is too low. A shell is the nuclei of one element that lie about as far from the defect's middle and whose principal values match within about 5% of the largest, by symmetry or by chance. Its values are their mean, and its place, neighbours and axis are those of one of them. Only the defect's own atoms, those with the most spin and the most strongly coupled are given, and none that lies nearly as close to the defect's image in the next cell. The values are for one frozen structure, whose spin can be gathered on fewer atoms than ESR finds. A real centre that hops or tunnels between like distortions shows their average, and one on another of the host's sites may differ.", "approximate_point_group": "Cs", "shells": [{"nucleus": "¹⁸⁷Re", "count": 1, "role": "the defect's own and the one with the most spin in HSE06", "place_Å": "0.00 0.00 0.00", "neighbours": "5 O at 1.92 to 2.09 Å", "spin_on_each_atom": {"HSE06": 2.245, "DD-PBE0": 2.232, "r²SCAN": 2.139, "PBEsol": 1.912, "PBEsol on the mesh": 1.894}, "spin_in_its_sphere_in_HSE06": {"s": 0.039, "p": 0.041, "d": 2.187}, "axial_b_MHz": {"HSE06": -17.6, "DD-PBE0": -17.3, "r²SCAN": -19.6, "PBEsol": -15.5, "PBEsol on the mesh": -16.7}, "axis_of_b_in_HSE06": "0.50 0.87 0.00"}, {"nucleus": "¹⁷O", "count": 2, "place_Å": "-0.30 1.95 -0.19", "from_the_nearest_atom_with_the_most_spin_Å": 1.98, "neighbours": "1 Re at 1.98 Å and 3 Zn at 1.99 to 2.09 Å", "spin_on_each_atom": {"HSE06": 0.145, "DD-PBE0": 0.146, "r²SCAN": 0.147, "PBEsol": 0.138, "PBEsol on the mesh": 0.134}, "spin_in_its_sphere_in_HSE06": {"s": 0.005, "p": 0.074}, "isotropic_a_MHz": {"HSE06": -14.2, "DD-PBE0": -14.4, "r²SCAN": -21.5, "PBEsol": -17.4, "PBEsol on the mesh": -16.5}, "core's_part_of_a_in_HSE06_MHz": 4.42, "axial_b_MHz": {"HSE06": 4.73, "DD-PBE0": 4.68, "r²SCAN": 4.39, "PBEsol": 3.83, "PBEsol on the mesh": 3.73}, "principal_values_in_HSE06_MHz": [-22.1, -15.7, -4.71], "axis_of_b_in_HSE06": "0.36 0.91 -0.20", "quadrupole_coupling_eQVzz/h_MHz": {"HSE06": -3.24, "DD-PBE0": -3.2, "r²SCAN": -3.17, "PBEsol": -3.03, "PBEsol on the mesh": -3.02}, "η_in_HSE06": 0.53}, {"nucleus": "¹⁷O", "count": 1, "place_Å": "1.65 -0.96 -0.21", "from_the_nearest_atom_with_the_most_spin_Å": 1.92, "neighbours": "1 Re at 1.92 Å and 3 Zn at 2.03 to 2.15 Å", "spin_on_each_atom": {"HSE06": 0.123, "DD-PBE0": 0.124, "r²SCAN": 0.125, "PBEsol": 0.121, "PBEsol on the mesh": 0.123}, "spin_in_its_sphere_in_HSE06": {"s": 0.001, "p": 0.047}, "isotropic_a_MHz": {"HSE06": -3.27, "DD-PBE0": -3.15, "r²SCAN": -6.3, "PBEsol": -1.8, "PBEsol on the mesh": -2.11}, "core's_part_of_a_in_HSE06_MHz": 3.05, "axial_b_MHz": {"HSE06": -4.05, "DD-PBE0": -4.03, "r²SCAN": -3.81, "PBEsol": -4.05, "PBEsol on the mesh": -4.18}, "principal_values_in_HSE06_MHz": [-11.4, 4.36, -2.81], "quadrupole_coupling_eQVzz/h_MHz": {"HSE06": 2.68, "DD-PBE0": 2.66, "r²SCAN": 2.65, "PBEsol": 2.66, "PBEsol on the mesh": 2.71}, "η_in_HSE06": 0.59}, {"nucleus": "⁶⁷Zn", "count": 2, "place_Å": "-1.91 2.96 0.40", "from_the_nearest_atom_with_the_most_spin_Å": 3.55, "neighbours": "4 O at 1.94 to 1.99 Å", "spin_on_each_atom": {"HSE06": 0.014, "DD-PBE0": 0.015, "r²SCAN": 0.018, "PBEsol": 0.021, "PBEsol on the mesh": 0.019}, "spin_in_its_sphere_in_HSE06": {"s": 0.005, "p": 0.005, "d": 0.003}, "isotropic_a_MHz": {"HSE06": 7.68, "DD-PBE0": 7.98, "r²SCAN": 11.0, "PBEsol": 13.1, "PBEsol on the mesh": 12.2}, "axial_b_MHz": {"HSE06": 0.51, "DD-PBE0": 0.52, "r²SCAN": 0.56, "PBEsol": 0.51, "PBEsol on the mesh": 0.48}, "principal_values_in_HSE06_MHz": [8.69, 7.22, 7.12], "axis_of_b_in_HSE06": "0.78 -0.50 -0.37", "quadrupole_coupling_eQVzz/h_MHz": {"HSE06": 11.1, "DD-PBE0": 11.1, "r²SCAN": 11.3, "PBEsol": 12.7, "PBEsol on the mesh": 13.0}, "η_in_HSE06": 0.04}, {"nucleus": "⁶⁷Zn", "count": 2, "place_Å": "-0.18 2.03 -2.27", "from_the_nearest_atom_with_the_most_spin_Å": 3.06, "neighbours": "4 O at 1.92 to 2.09 Å", "spin_on_each_atom": {"HSE06": 0.008, "DD-PBE0": 0.009, "r²SCAN": 0.011, "PBEsol": 0.016, "PBEsol on the mesh": 0.016}, "spin_in_its_sphere_in_HSE06": {"s": 0.005, "p": 0.001, "d": 0.002}, "isotropic_a_MHz": {"HSE06": 7.71, "DD-PBE0": 7.97, "r²SCAN": 9.58, "PBEsol": 12.1, "PBEsol on the mesh": 12.3}, "axial_b_MHz": {"HSE06": 0.21, "DD-PBE0": 0.21, "r²SCAN": 0.19, "PBEsol": 0.21, "PBEsol on the mesh": 0.2}, "principal_values_in_HSE06_MHz": [8.13, 7.54, 7.46], "axis_of_b_in_HSE06": "0.04 -0.64 0.77", "quadrupole_coupling_eQVzz/h_MHz": {"HSE06": 24.7, "DD-PBE0": 24.8, "r²SCAN": 24.4, "PBEsol": 24.4, "PBEsol on the mesh": 24.5}, "η_in_HSE06": 0.27}, {"nucleus": "⁶⁷Zn", "count": 1, "place_Å": "1.63 -0.94 -2.36", "from_the_nearest_atom_with_the_most_spin_Å": 3.02, "neighbours": "4 O at 1.90 to 2.15 Å", "spin_on_each_atom": {"HSE06": 0.009, "DD-PBE0": 0.009, "r²SCAN": 0.011, "PBEsol": 0.017, "PBEsol on the mesh": 0.016}, "spin_in_its_sphere_in_HSE06": {"s": 0.004, "p": 0.001, "d": 0.003}, "isotropic_a_MHz": {"HSE06": 6.34, "DD-PBE0": 6.56, "r²SCAN": 8.31, "PBEsol": 10.9, "PBEsol on the mesh": 10.2}, "axial_b_MHz": {"HSE06": 0.17, "DD-PBE0": 0.17, "r²SCAN": 0.16, "PBEsol": 0.18, "PBEsol on the mesh": 0.18}, "principal_values_in_HSE06_MHz": [6.69, 6.26, 6.08], "axis_of_b_in_HSE06": "-0.36 0.21 0.91", "quadrupole_coupling_eQVzz/h_MHz": {"HSE06": 30.0, "DD-PBE0": 30.0, "r²SCAN": 29.6, "PBEsol": 29.7, "PBEsol on the mesh": 29.7}, "η_in_HSE06": 0.38}, {"nucleus": "¹⁷O", "count": 1, "place_Å": "-0.08 0.05 2.04", "from_the_nearest_atom_with_the_most_spin_Å": 2.04, "neighbours": "3 Zn at 2.03 to 2.07 Å and 1 Re at 2.04 Å", "spin_on_each_atom": {"HSE06": 0.125, "DD-PBE0": 0.127, "r²SCAN": 0.131, "PBEsol": 0.14, "PBEsol on the mesh": 0.144}, "spin_in_its_sphere_in_HSE06": {"s": 0.001, "p": 0.059}, "isotropic_a_MHz": {"HSE06": -1.77, "DD-PBE0": -1.75, "r²SCAN": -7.3, "PBEsol": -2.67, "PBEsol on the mesh": -3.36}, "core's_part_of_a_in_HSE06_MHz": 3.62, "axial_b_MHz": {"HSE06": 3.4, "DD-PBE0": 3.37, "r²SCAN": 3.1, "PBEsol": 3.27, "PBEsol on the mesh": 3.38}, "principal_values_in_HSE06_MHz": [-5.45, 5.03, -4.89], "axis_of_b_in_HSE06": "-0.13 0.07 0.99", "quadrupole_coupling_eQVzz/h_MHz": {"HSE06": -2.3, "DD-PBE0": -2.25, "r²SCAN": -2.11, "PBEsol": -1.73, "PBEsol on the mesh": -1.77}, "η_in_HSE06": 0.0}, {"nucleus": "⁶⁷Zn", "count": 2, "place_Å": "-0.16 1.93 2.88", "from_the_nearest_atom_with_the_most_spin_Å": 3.47, "neighbours": "4 O at 1.96 to 2.07 Å", "spin_on_each_atom": {"HSE06": 0.006, "DD-PBE0": 0.007, "r²SCAN": 0.009, "PBEsol": 0.013, "PBEsol on the mesh": 0.013}, "spin_in_its_sphere_in_HSE06": {"s": 0.002, "p": 0.002, "d": 0.001}, "isotropic_a_MHz": {"HSE06": 3.5, "DD-PBE0": 3.67, "r²SCAN": 5.18, "PBEsol": 7.01, "PBEsol on the mesh": 7.22}, "axial_b_MHz": {"HSE06": 0.26, "DD-PBE0": 0.26, "r²SCAN": 0.29, "PBEsol": 0.35, "PBEsol on the mesh": 0.35}, "principal_values_in_HSE06_MHz": [4.01, 3.25, 3.24], "axis_of_b_in_HSE06": "-0.04 0.85 0.53", "quadrupole_coupling_eQVzz/h_MHz": {"HSE06": 9.48, "DD-PBE0": 9.5, "r²SCAN": 9.39, "PBEsol": 9.95, "PBEsol on the mesh": 10.0}, "η_in_HSE06": 0.52}], "agreement_between_methods": {"about": "Each is against HSE06. The overlap is 1 − Σ|s − s′|/Σ(|s| + |s′|) over all atoms, and is 1 where their spins are the same. The counts and the mean are over the shells above that have a principal value of 5 MHz or more in HSE06, and the mean is of the changes' sizes, in the principal value whose axis lies nearest to that of HSE06's largest. DD-PBE0 has nearly HSE06's share of exact exchange in this host, so their agreement is little test.", "DD-PBE0": {"overlap_of_the_atoms'_spins": 1.0, "shells_with_the_same_sign_of_a": "6 of 6", "same_strongest_shell": true, "mean_change_in_the_largest_principal_value_percent": 2}, "r²SCAN": {"overlap_of_the_atoms'_spins": 0.96, "shells_with_the_same_sign_of_a": "6 of 6", "same_strongest_shell": true, "mean_change_in_the_largest_principal_value_percent": 41}, "PBEsol": {"overlap_of_the_atoms'_spins": 0.88, "shells_with_the_same_sign_of_a": "6 of 6", "same_strongest_shell": true, "mean_change_in_the_largest_principal_value_percent": 38}}, "host_crystal": {"space_group": "P6_3mc", "primitive_cell_Å": ["3.2354 0.0000 0.0000", "-1.6177 2.8020 0.0000", "0.0000 0.0000 5.2115"], "supercell_matrix": [[2, 4, -1], [1, -3, -1], [-4, -3, -1]], "nearest_image_Å": 12.4}, "run_times": ["a rough start in PBEsol or PBEsol+U, an HSE06 relaxation, and the couplings in HSE06 and then in the three other methods, and in PBEsol on a mesh, in VASP (140 atoms): 22,328 s on 32 vCPUs (AMD EPYC)."]}